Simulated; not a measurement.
{"formula": "Ca2TiMoO6", "space_group": "P-1", "property": "infrared spectrum", "method": {"name": "r²SCAN+U (U = 1.4 eV on Ti and 2.7 eV on Mo), from the harmonic vibrations at Γ and the Born charges, with those charges from Berry phases, and with the electronic permittivity in HSE06", "program": "dft", "known_error": "In our tests of r²SCAN on 200 measured infrared and Raman lines of 41 crystals, half of the frequencies were within 1.6% and nine in ten within 7%, soft ones worst, but no intensity was compared with a measurement; none of those tests was on a magnet."}, "notes": ["In our tests HSE06's electronic permittivity was 5% below the measured one in MnO, and 7 to 25% below PBEsol+U's in four oxides.", "By symmetry, the optical modes are 24Ag, seen in Raman spectra alone; and 33Au, seen in infrared spectra alone.", "Only a few kinds of bond are examined in naming a mode's motion, so it may also stretch others.", "The lines are at their harmonic, transverse frequencies. Stability away from Γ wasn't calculated. Intensities are areas, averaged over directions and for a mole of the formula as it's written. A relative one has the largest as 100, and is null where symmetry forbids the line. Only the main shares of the kinetic energy are given.", "The remaining notes are on the crystal's structure and ground state.", "The gap in r²SCAN+U may be too narrow, but a U on Mo or W can also open a gap in a crystal that is really a metal.", "r²SCAN+U can choose the wrong magnetic order, or give one to a crystal that really has none.", "With a U, an order of the d orbitals can distort a crystal far more than it really does."], "caution": "Some of these results are doubtful; see the notes after them.", "values": {"infrared_active_lines": 33, "strongest_line_cm-1": 82, "its_intensity_km_per_mol": 1642, "total_intensity_km_per_mol": 16348, "highest_polar_longitudinal_frequency_cm-1": 744, "lines": [{"frequency_cm-1": 82, "symmetry": "Au", "relative_intensity": 100, "raman_active": false, "kinetic_energy": "Ti 66%, O 19%", "motion": "stretches Ti–O"}, {"frequency_cm-1": 117, "symmetry": "Au", "relative_intensity": 11, "raman_active": false, "kinetic_energy": "Mo 33%, Ca 25%, O 23%"}, {"frequency_cm-1": 141, "symmetry": "Au", "relative_intensity": 17, "raman_active": false, "kinetic_energy": "Mo 48%, Ti 31%, O 17%"}, {"frequency_cm-1": 149, "symmetry": "Au", "relative_intensity": 10, "raman_active": false, "kinetic_energy": "Ca 65%"}, {"frequency_cm-1": 154, "symmetry": "Ag", "relative_intensity": null, "raman_active": true, "kinetic_energy": "O 72%, Ca 28%"}, {"frequency_cm-1": 154, "symmetry": "Au", "relative_intensity": 14, "raman_active": false, "kinetic_energy": "Ca 65%, Ti 16%"}, {"frequency_cm-1": 169, "symmetry": "Au", "relative_intensity": 10, "raman_active": false, "kinetic_energy": "Ca 64%, Mo 18%"}, {"frequency_cm-1": 173, "symmetry": "Ag", "relative_intensity": null, "raman_active": true, "kinetic_energy": "Ca 88%"}, {"frequency_cm-1": 177, "symmetry": "Au", "relative_intensity": 15, "raman_active": false, "kinetic_energy": "Ca 58%, O 22%"}, {"frequency_cm-1": 182, "symmetry": "Ag", "relative_intensity": null, "raman_active": true, "kinetic_energy": "Ca 83%, O 17%"}, {"frequency_cm-1": 190, "symmetry": "Ag", "relative_intensity": null, "raman_active": true, "kinetic_energy": "Ca 78%, O 22%"}, {"frequency_cm-1": 200, "symmetry": "Ag", "relative_intensity": null, "raman_active": true, "kinetic_energy": "O 75%, Ca 25%"}, {"frequency_cm-1": 205, "symmetry": "Ag", "relative_intensity": null, "raman_active": true, "kinetic_energy": "O 90%"}, {"frequency_cm-1": 210, "symmetry": "Au", "relative_intensity": 19, "raman_active": false, "kinetic_energy": "Ca 54%, O 25%"}, {"frequency_cm-1": 221, "symmetry": "Au", "relative_intensity": 49, "raman_active": false, "kinetic_energy": "Mo 34%, O 33%, Ca 24%"}, {"frequency_cm-1": 225, "symmetry": "Au", "relative_intensity": 44, "raman_active": false, "kinetic_energy": "Ca 48%, O 29%, Mo 16%"}, {"frequency_cm-1": 227, "symmetry": "Ag", "relative_intensity": null, "raman_active": true, "kinetic_energy": "Ca 74%, O 26%"}, {"frequency_cm-1": 232, "symmetry": "Ag", "relative_intensity": null, "raman_active": true, "kinetic_energy": "Ca 89%"}, {"frequency_cm-1": 235, "symmetry": "Au", "relative_intensity": 66, "raman_active": false, "kinetic_energy": "O 62%, Mo 21%"}, {"frequency_cm-1": 253, "symmetry": "Ag", "relative_intensity": null, "raman_active": true, "kinetic_energy": "Ca 74%, O 26%"}, {"frequency_cm-1": 256, "symmetry": "Au", "relative_intensity": 40, "raman_active": false, "kinetic_energy": "O 54%, Mo 32%"}, {"frequency_cm-1": 263, "symmetry": "Au", "relative_intensity": 50, "raman_active": false, "kinetic_energy": "O 72%"}, {"frequency_cm-1": 271, "symmetry": "Au", "relative_intensity": 66, "raman_active": false, "kinetic_energy": "O 69%, Mo 21%"}, {"frequency_cm-1": 285, "symmetry": "Ag", "relative_intensity": null, "raman_active": true, "kinetic_energy": "O 92%"}, {"frequency_cm-1": 288, "symmetry": "Au", "relative_intensity": 3, "raman_active": false, "kinetic_energy": "O 68%, Ca 16%"}, {"frequency_cm-1": 304, "symmetry": "Au", "relative_intensity": 17, "raman_active": false, "kinetic_energy": "O 66%, Mo 21%"}, {"frequency_cm-1": 309, "symmetry": "Ag", "relative_intensity": null, "raman_active": true, "kinetic_energy": "O 87%"}, {"frequency_cm-1": 321, "symmetry": "Au", "relative_intensity": 12, "raman_active": false, "kinetic_energy": "O 70%"}, {"frequency_cm-1": 330, "symmetry": "Au", "relative_intensity": 24, "raman_active": false, "kinetic_energy": "O 39%, Ti 28%, Mo 26%"}, {"frequency_cm-1": 334, "symmetry": "Ag", "relative_intensity": null, "raman_active": true, "kinetic_energy": "O 89%"}, {"frequency_cm-1": 336, "symmetry": "Au", "relative_intensity": 65, "raman_active": false, "kinetic_energy": "O 64%, Mo 20%"}, {"frequency_cm-1": 350, "symmetry": "Au", "relative_intensity": 8, "raman_active": false, "kinetic_energy": "O 49%, Ti 31%"}, {"frequency_cm-1": 351, "symmetry": "Ag", "relative_intensity": null, "raman_active": true, "kinetic_energy": "O 93%"}, {"frequency_cm-1": 357, "symmetry": "Ag", "relative_intensity": null, "raman_active": true, "kinetic_energy": "O 93%"}, {"frequency_cm-1": 360, "symmetry": "Au", "relative_intensity": 13, "raman_active": false, "kinetic_energy": "Ti 43%, Mo 28%, O 27%"}, {"frequency_cm-1": 372, "symmetry": "Au", "relative_intensity": 8, "raman_active": false, "kinetic_energy": "O 44%, Ti 30%, Mo 22%"}, {"frequency_cm-1": 382, "symmetry": "Au", "relative_intensity": 54, "raman_active": false, "kinetic_energy": "O 35%, Ti 35%, Mo 24%"}, {"frequency_cm-1": 389, "symmetry": "Au", "relative_intensity": 10, "raman_active": false, "kinetic_energy": "O 85%"}, {"frequency_cm-1": 419, "symmetry": "Ag", "relative_intensity": null, "raman_active": true, "kinetic_energy": "O 100%"}, {"frequency_cm-1": 436, "symmetry": "Ag", "relative_intensity": null, "raman_active": true, "kinetic_energy": "O 99%"}, {"frequency_cm-1": 438, "symmetry": "Au", "relative_intensity": 37, "raman_active": false, "kinetic_energy": "O 49%, Ti 29%"}, {"frequency_cm-1": 450, "symmetry": "Au", "relative_intensity": 8, "raman_active": false, "kinetic_energy": "O 53%, Ti 25%, Mo 15%"}, {"frequency_cm-1": 451, "symmetry": "Ag", "relative_intensity": null, "raman_active": true, "kinetic_energy": "O 100%"}, {"frequency_cm-1": 463, "symmetry": "Ag", "relative_intensity": null, "raman_active": true, "kinetic_energy": "O 99%"}, {"frequency_cm-1": 472, "symmetry": "Au", "relative_intensity": 2, "raman_active": false, "kinetic_energy": "O 96%", "motion": "stretches Ti–O"}, {"frequency_cm-1": 493, "symmetry": "Au", "relative_intensity": 2, "raman_active": false, "kinetic_energy": "O 90%", "motion": "stretches Mo–O"}, {"frequency_cm-1": 506, "symmetry": "Au", "relative_intensity": 12, "raman_active": false, "kinetic_energy": "O 93%", "motion": "stretches Mo–O"}, {"frequency_cm-1": 522, "symmetry": "Au", "relative_intensity": 59, "raman_active": false, "kinetic_energy": "O 88%", "motion": "stretches Mo–O"}, {"frequency_cm-1": 525, "symmetry": "Au", "relative_intensity": 12, "raman_active": false, "kinetic_energy": "O 66%, Ti 27%"}, {"frequency_cm-1": 541, "symmetry": "Ag", "relative_intensity": null, "raman_active": true, "kinetic_energy": "O 99%", "motion": "stretches Ti–O"}, {"frequency_cm-1": 543, "symmetry": "Au", "relative_intensity": 43, "raman_active": false, "kinetic_energy": "O 83%", "motion": "stretches Mo–O"}, {"frequency_cm-1": 576, "symmetry": "Ag", "relative_intensity": null, "raman_active": true, "kinetic_energy": "O 100%", "motion": "stretches Mo–O and Ti–O"}, {"frequency_cm-1": 579, "symmetry": "Au", "relative_intensity": 95, "raman_active": false, "kinetic_energy": "O 95%", "motion": "stretches Mo–O"}, {"frequency_cm-1": 594, "symmetry": "Ag", "relative_intensity": null, "raman_active": true, "kinetic_energy": "O 99%", "motion": "stretches Mo–O and Ti–O"}, {"frequency_cm-1": 719, "symmetry": "Ag", "relative_intensity": null, "raman_active": true, "kinetic_energy": "O 99%", "motion": "stretches Mo–O"}, {"frequency_cm-1": 746, "symmetry": "Ag", "relative_intensity": null, "raman_active": true, "kinetic_energy": "O 100%", "motion": "stretches Mo–O and Ti–O"}, {"frequency_cm-1": 761, "symmetry": "Ag", "relative_intensity": null, "raman_active": true, "kinetic_energy": "O 100%", "motion": "stretches Ti–O and Mo–O"}]}, "structure": {"cell": {"a": 5.421, "b": 5.573, "c": 7.673, "alpha": 89.89, "beta": 89.73, "gamma": 89.98}, "sites": [["Ca", "2i", 0.0143, 0.5529, 0.251], ["Ca", "2i", 0.4884, 0.0449, 0.249], ["Ti", "1a", 0, 0, 0], ["Ti", "1b", 0, 0, 0.5], ["Mo", "1e", 0.5, 0.5, 0], ["Mo", "1h", 0.5, 0.5, 0.5], ["O", "2i", 0.0863, 0.0255, 0.7496], ["O", "2i", 0.1958, 0.285, 0.4516], ["O", "2i", 0.2018, 0.2928, 0.0446], ["O", "2i", 0.2873, 0.8026, 0.0458], ["O", "2i", 0.2937, 0.7947, 0.4545], ["O", "2i", 0.4135, 0.5241, 0.7501]], "relaxed_in": "r²SCAN+U (U = 1.4 eV on Ti and 2.7 eV on Mo)", "starting_structure": "a calculated one from the Open Quantum Materials Database"}, "ground_state": {"method": "r²SCAN+U", "program": "dft", "energy_above_hull_meV_per_atom": 5, "magnetic_order": "antiferromagnetic"}, "notes_on_the_results": {"notes": ["The second strongest line, at 579 cm⁻¹, is 95% as strong as the strongest, so a small error could make them change places.", "The Born charges, as means over directions and each element's atoms, are 2.46 for Ca, 6.66 for Ti, 5.62 for Mo and −2.86 for O. A line's dipole needn't follow from the mean Born charges, since their principal values run from 4.35 to 6.62 for Mo and from −5.39 to −1.47 for O.", "The remaining notes are on the crystal's structure and ground state.", "The crystal's structure is within 0.1 Å of space group P2_1/m.", "The crystal's relaxation began in space group P2_1/m with 20 atoms in the primitive cell, and didn't keep that symmetry."]}, "run_times": {"this_property": ["r²SCAN+U finite-difference Γ-point phonons with their ground state (40 atoms, 48 k-points, spin-polarised): 84 min on 16 vCPUs (Intel Xeon).", "r²SCAN+U single point with Berry-phase polarisation, 61 runs (40 atoms, 5×5×5 k-mesh, spin-polarised): 89 s to 7.2 min each on 16 vCPUs, summing to 3.9 h.", "HSE06 single point (40 atoms, 16 k-points, spin-polarised): 22 min on 16 vCPUs (Intel Xeon).", "HSE06 DFPT permittivity and Born charges with their ground state (40 atoms, 16 k-points, further k-points of its own for the field's response, spin-polarised): 4.6 h on 32 vCPUs (Intel Xeon).", "Together these used 236 vCPU-hours."]}}